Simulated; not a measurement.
{"formula": "In4SnSe8", "space_group": "R3m", "property": "effective masses", "method": {"name": "r²SCAN+rVV10 without spin–orbit coupling or phonons, as the bare bands' conductivity masses, averaged over each edge's carriers at 300 K", "program": "The DFT code and BoltzTraP2 26.3.1"}, "notes": ["A carrier's mass is the harmonic mean over directions.", "The distance to the next band is the least at one k-point, among the states within 0.1 eV of the edge.", "A density-of-states mass gives the effective density of states at 300 K, and can lie under the conductivity mass where a band isn't parabolic.", "Spin–orbit coupling on its heavy atoms can change the masses markedly.", "Coordinates of k are in the reciprocal axes of the conventional cell."], "caution": "Some of these results are doubtful; see the notes after them.", "structure": {"cell": {"a": 7.906, "c": 19.347}, "sites": [["In", "3a", 0, 0, 0], ["In", "9b", 0.152, 0.848, 0.4665], ["Sn", "3a", 0, 0, 0.6205], ["Se", "3a", 0, 0, 0.3804], ["Se", "3a", 0, 0, 0.8664], ["Se", "9b", 0.1546, 0.8454, 0.716], ["Se", "9b", 0.1677, 0.8323, 0.2166]], "relaxed_in": "r²SCAN+rVV10", "starting_structure": "a calculated one, made by putting other elements into a structure from the Materials Project or the Crystallography Open Database and relaxing it with the learned potential PET-OMat"}, "values": {"electron_mass_mₑ": 0.089, "electron_masses_by_direction_mₑ": {"in the ab plane": 0.083, "along c": 0.1}, "electron_density_of_states_mass_mₑ": 0.08, "effective_density_of_conduction_states_at_300_K_per_cm3": 5.7e+17, "conduction_bottom_at": "Γ", "distance_to_the_next_conduction_band_eV": 0.65, "hole_mass_mₑ": 1.3, "hole_masses_by_direction_mₑ": {"in the ab plane": 1.2, "along c": 1.4}, "hole_density_of_states_mass_mₑ": 7.6, "effective_density_of_valence_states_at_300_K_per_cm3": 5.3e+20, "valence_top_at": "near k = (0.26, 0, 1.17)", "distance_to_the_next_valence_band_eV": 0.0}, "ground_state": {"method": "r²SCAN+rVV10", "program": "dft", "energy_above_hull_meV_per_atom": 12, "magnetic_order": "none"}, "notes_on_the_results": {"notes": ["The gap of these bands, 0.13 eV, is well under HSE06's with spin–orbit coupling, 0.40, so a light band's mass is probably too light.", "The remaining notes are on the crystal's structure and ground state.", "In r²SCAN+rVV10, a gap as narrow as this crystal's is often half the real one, or less."], "on_the_method": {"known_error": "These bands' gap is far from HSE06's, which our tests don't cover, and a light band's mass can then be off by a factor of two or more."}}, "run_times": {"this_property": ["r²SCAN+rVV10 single point with band energies, 6 runs (13 atoms, 4×4×4 k-mesh): from 11 s (bands at 28 k-points) to 47 s (bands at 320 k-points) on 16 vCPUs (AMD EPYC), summing to 3.2 min.", "r²SCAN+rVV10 single point with band energies (13 atoms, 4×4×4 k-mesh, bands at 1 k-point): 13 s on 4 vCPUs (AMD EPYC).", "BoltzTraP2, band interpolation and Boltzmann transport (13 atoms, 9 bands, 538 irreducible k-points): 16 s on 4 vCPUs (AMD EPYC).", "Together these used 53 vCPU-minutes."]}}